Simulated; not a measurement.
{"material": "amorphous Ta₆₁Co₂₂Al₉Si₈", "nominal_atomic_percent": {"Al": 9.0, "Co": 22.0, "Si": 8.0, "Ta": 61.0}, "how_its_cells_were_made": "The learned potential PET-OMat-S 1.0 cooled 6 melts of about 100 atoms (starting temperature 2800 to 3300 K) at 31 to 37 K/ps, with its pressure corrected to DFT's, to 45% of their starting temperature, and then to 300 K in a few ps. VASP, in r²SCAN at one k-point, with collinear spin from a ferromagnetic start, then relaxed each glass's atoms and volume at 0 K. So fast a quench leaves more disorder than a real glass has, and the composition may really crystallise or unmix.", "cell": "Number 4 of 6. One cell's values scatter about the glass's.", "atoms_in_the_cell": {"Al": 9, "Co": 22, "Si": 8, "Ta": 61}, "structure": {"method": "A learned potential's quench, relaxed in r²SCAN by VASP.", "cubic_cell_side_angstrom": 11.656, "positions_angstrom": {"Al": [[8.47, 5.05, 10.86], [2.19, 4.74, 3.15], [5.57, 2.66, 3.0], [1.63, 2.28, 4.49], [6.86, 11.61, 8.94], [9.32, 0.63, 1.0], [9.25, 6.08, 4.47], [4.32, 4.4, 1.31], [4.28, 5.48, 5.24]], "Co": [[9.0, 11.44, 10.1], [9.57, 1.85, 3.04], [10.67, 8.26, 10.23], [5.71, 5.13, 3.31], [6.68, 2.5, 8.13], [4.62, 11.05, 8.26], [3.51, 9.07, 9.25], [7.16, 5.33, 5.43], [3.75, 3.26, 4.59], [0.42, 0.45, 7.41], [8.06, 9.76, 2.31], [0.58, 7.92, 0.55], [7.45, 1.8, 1.65], [7.73, 0.81, 6.61], [5.84, 8.65, 10.69], [6.23, 9.96, 4.0], [7.07, 6.64, 9.61], [8.47, 10.26, 7.6], [5.46, 0.84, 6.67], [2.45, 1.21, 11.18], [9.19, 5.63, 1.75], [0.11, 5.44, 1.89]], "Si": [[3.86, 9.76, 3.54], [9.59, 6.46, 9.11], [0.9, 6.88, 7.09], [11.06, 1.28, 4.53], [11.42, 9.12, 4.79], [6.62, 10.38, 6.24], [3.28, 3.78, 10.42], [1.57, 7.07, 2.4]], "Ta": [[11.05, 3.94, 3.69], [2.86, 1.17, 6.72], [8.06, 3.77, 3.46], [10.36, 7.82, 2.47], [6.99, 4.16, 1.14], [5.77, 8.67, 8.19], [5.11, 1.91, 0.22], [4.14, 6.48, 9.73], [1.73, 4.66, 5.98], [3.43, 7.13, 7.29], [4.51, 10.91, 10.79], [1.09, 9.55, 2.43], [5.62, 7.86, 5.32], [0.98, 3.42, 0.09], [11.18, 1.12, 10.7], [4.14, 6.99, 2.69], [10.21, 10.79, 3.19], [10.51, 5.31, 6.8], [1.37, 5.15, 9.02], [2.91, 2.25, 2.11], [11.49, 2.75, 6.82], [10.42, 8.28, 7.21], [11.01, 10.43, 8.98], [7.26, 7.04, 3.01], [1.2, 10.37, 11.32], [1.35, 7.9, 9.6], [10.2, 9.84, 0.38], [8.37, 8.9, 9.55], [2.34, 5.89, 0.25], [8.67, 9.03, 4.82], [9.43, 1.35, 8.25], [8.28, 7.71, 0.43], [4.49, 1.68, 9.19], [10.57, 3.76, 9.63], [5.86, 5.72, 7.52], [7.99, 2.24, 10.64], [5.88, 4.17, 10.17], [3.06, 11.28, 1.56], [2.22, 11.31, 9.03], [1.58, 2.43, 8.96], [5.75, 0.07, 2.16], [0.35, 0.95, 1.88], [9.91, 3.31, 0.93], [5.69, 6.54, 0.34], [7.66, 0.57, 4.22], [7.29, 10.71, 0.01], [3.27, 8.47, 0.23], [7.99, 7.2, 7.02], [3.93, 10.02, 6.21], [10.24, 11.06, 6.14], [11.06, 6.0, 11.31], [8.2, 4.33, 8.16], [5.69, 9.03, 1.6], [3.81, 3.94, 7.7], [1.54, 11.15, 4.61], [6.04, 3.14, 5.7], [0.18, 6.5, 4.53], [1.27, 9.52, 7.02], [4.33, 0.72, 4.46], [2.41, 7.97, 4.84], [9.0, 2.82, 5.72]]}}, "density": {"method": "The volume that VASP's r²SCAN gave after the learned potential's quench.", "known_error": "Against 31 measured amorphous metals it was 3% high on average, and its root-mean-square error in a change was 9%.", "g_per_cm3": 13.4}}